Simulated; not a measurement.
{"formula": "SrB2Se6", "space_group": "Cmce", "property": "electric field gradients and quadrupole couplings", "method": {"name": "r²SCAN+rVV10", "program": "dft", "known_error": "In our tests on 74 crystals, 83 quadrupole couplings of various elements lay typically 10% from the measured ones, and within 25% four times in five, though small ones can be far off."}, "notes": ["The gradients are for atoms at rest. Vzz is the tensor's principal value of largest size. A coupling is the size of eQVzz/h, for the isotope's tabulated quadrupole moment Q (Stone, IAEA, INDC(NDS)-0833, 2021). A site's number counts its element's sites in the structure's order.", "The remaining notes are on the crystal's structure and ground state.", "The gap in r²SCAN+rVV10 is typically 20 to 30% too narrow, by our tests."], "caution": "Some of these results are doubtful; see the notes after them.", "values": {"sites": {"Sr": {"Vzz_1e21_V_per_m2": 4.13, "asymmetry": 0.73, "isotope": "87Sr", "quadrupole_coupling_size_MHz": 30.5, "highest_NQR_line_MHz": 4.86}, "B": {"Vzz_1e21_V_per_m2": -0.29, "asymmetry": 0.93, "Vzz_axis": "at 32° to its shortest bond (to Se)", "isotope": "11B", "quadrupole_coupling_size_MHz": 0.281, "highest_NQR_line_MHz": 0.159}, "Se1": {"Vzz_1e21_V_per_m2": -26.8, "asymmetry": 0.37}, "Se2": {"Vzz_1e21_V_per_m2": 48.4, "asymmetry": 0.82}}}, "structure": {"cell": {"a": 12.615, "b": 6.89, "c": 10.098}, "sites": [["Sr", "4a", 0, 0, 0], ["B", "8d", 0.3933, 0, 0], ["Se", "8f", 0, 0.0897, 0.3537], ["Se", "16g", 0.1915, 0.2122, 0.5893]], "relaxed_in": "r²SCAN+rVV10", "starting_structure": "a guess, made by putting other elements into another crystal's structure, and relaxing or resizing it with learned potentials"}, "ground_state": {"method": "r²SCAN+rVV10", "program": "dft", "energy_above_hull_meV_per_atom": 21, "magnetic_order": "none"}, "notes_on_the_results": {"notes": ["By Löwdin's projections, B's p orbital along the axis of Vzz holds 0.81 electrons, and the two across it 0.77 each on average. These counts move charge from anions to cations, so they compare only between sites with like neighbours, and to about 0.03 electron. In our tests an imbalance of under 0.2 electron followed the gradient poorly.", "Where the asymmetry is near 1, Vzz's sign and axis say little.", "The remaining notes are on the crystal's structure and ground state.", "The crystal's strongest bonds, judged by their lengths, formed layers before its relaxation, and now form a three-dimensional network."]}, "run_times": {"this_property": ["r²SCAN+rVV10 single point with electric field gradients (18 atoms, 108 k-points): 11 s on 16 vCPUs (AMD EPYC).", "r²SCAN+rVV10 single point (18 atoms, 108 k-points): 20 s on 16 vCPUs (AMD EPYC).", "Together these used 8.3 vCPU-minutes."]}}